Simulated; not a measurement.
{"formula": "CeAgAsO", "space_group": "P4/nmm", "property": "Bader charges", "method": {"name": "r²SCAN, with Bader's analysis of the density", "program": "our DFT code", "known_error": "In our tests on over 100 crystals, our DFT code's and VASP's mean charges of an element differed by 0.01 e in the median, and by about 0.3 e at most, in perchlorates, where our DFT code's match a calculation with all the electrons."}, "notes": ["A Bader charge is not an oxidation state: in a salt it's usually smaller, and in an alloy it also counts how the atoms share the space.", "Our own script averages the atoms' charges, and gives any maximum of the density on a bond between two like atoms of a non-metal or metalloid to those atoms.", "Electrons between the atoms, as in an electride, count as an atom's unless the density has a maximum there.", "The remaining notes are on the crystal's structure and ground state.", "r²SCAN leaves the 4f electron of trivalent Ce at the Fermi level, which can make an insulator a metal. A partly filled 4f shell has several states in r²SCAN, and a calculation can end in one that is up to 0.1 eV per atom above the lowest.", "r²SCAN puts Cu's and Ag's filled d levels too high, so such a compound's gap is typically 0.6 to 1.1 eV too narrow, and can close."], "values": {"mean_charges_e": {"Ce": 2.05, "Ag": 0.07, "As": -0.86, "O": -1.26}, "mean_basin_volumes_Å3": {"Ce": 17.6, "Ag": 18.0, "As": 23.9, "O": 11.7}}, "structure": {"origin_choice": 2, "cell": {"a": 3.991, "c": 8.946}, "sites": [["Ce", "2c", 0.25, 0.25, 0.3617], ["Ag", "2a", 0.75, 0.25, 0], ["As", "2c", 0.25, 0.25, 0.7955], ["O", "2b", 0.75, 0.25, 0.5]], "relaxed_in": "r²SCAN", "starting_structure": "a calculated one, made by putting other elements into a structure from the Materials Project or the Crystallography Open Database and relaxing it with the learned potential PET-OMat"}, "ground_state": {"method": "r²SCAN", "program": "our DFT code", "energy_above_hull_meV_per_atom": 0, "magnetic_order": "none"}, "run_times": {"this_property": ["Our DFT code, r²SCAN single point with Bader charges (8 atoms, 600 k-points): 29 s on 4 vCPUs (AMD EPYC)."]}}